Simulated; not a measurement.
{"formula": "UIrSi3", "space_group": "I4mm", "property": "relaxed structure and formation energy", "method": {"name": "r²SCAN", "program": "dft", "known_error": "On compounds of Pa to Cm in our tests, with or without rVV10, it missed over 50 measured formation enthalpies by 0.07 to 0.08 eV per atom and 147 volumes by 2.2% on average."}, "notes": ["A learned potential took the relaxation's first steps, and DFT finished it. No distortion of lower symmetry was looked for, except any that an order of spins or orbitals brings, so the crystal may be unstable against one.", "The values with spin–orbit coupling rest on a further run, with no atom moved and the spins started along c. All the others leave it out. With Pa to Cm we haven't tested the coupling's effect on the formation energy, which can differ much between functionals.", "The hull is built from a list of measured and predicted phases of these elements, in the same method. Most of those were relaxed by a learned potential and then loosely by DFT, which in a few left the potential's cell as it was.", "In our tests the cohesive energies of 22 transition metals missed by 0.4 eV per atom on average, and a compound carries its elements' errors in proportion.", "In our tests the cohesive energies of Th to Cm missed by up to 1 eV per atom.", "The states at the Fermi level are averaged over about 0.1 eV.", "A label such as Si1 counts that element's sites, in the structure's order.", "The formation energy is relative to α-U, fcc Ir and diamond Si.", "Our list of phases has no other structure of this formula, so none was compared.", "A partly filled 5f shell has several states in r²SCAN, and a calculation can end in one that is up to 0.1 eV per atom above the lowest, with another gap and another ranking of the magnetic orders. In our tests, r²SCAN's volumes for metals with moments on uranium ran from 4% too small to 7% too large.", "The moments on uranium are the spins alone, without the orbital moment, which opposes the spin and is usually as large or larger. The real moments on uranium, and their order, may be quite different, and in many such metals they vanish.", "Uranium has no stable isotope, so this crystal is radioactive.", "DFT can miss strong correlation in the 5f bands of uranium, so the real states at the Fermi level may be quite different.", "r²SCAN can give a metal moments that are too large, or that the real one lacks, and can choose the wrong order."], "caution": "Some of these results are doubtful; see the notes after them.", "structure": {"cell": {"a": 4.18, "c": 9.813}, "sites": [["U", "2a", 0, 0, 0], ["Ir", "2a", 0, 0, 0.3444], ["Si", "2a", 0, 0, 0.5837], ["Si", "4b", 0, 0.5, 0.2321]], "relaxed_in": "r²SCAN", "before_relaxation": {"source": "a calculated one from the Materials Project", "space_group": "I4mm", "cell": {"a": 4.171, "c": 9.822}, "sites": [["U", "2a", 0, 0, 0], ["Ir", "2a", 0, 0, 0.3469], ["Si", "2a", 0, 0, 0.5859], ["Si", "4b", 0, 0.5, 0.233]]}}, "values": {"formation_energy_eV_per_atom": -0.688, "energy_above_hull_meV_per_atom": 0, "cohesive_energy_eV_per_atom": 6.01, "band_gap_eV": 0.0, "states_at_fermi_level_per_eV_per_atom": 0.36, "unenhanced_sommerfeld_coefficient_mJ_per_K2_per_mol_of_atoms": 0.85, "density_g_per_cm3": 9.96, "volume_Å3_per_atom": 17.15, "magnetic_order": "antiferromagnetic", "kind_of_order_is_decided_in_this_method": true, "net_moment_μB_per_formula_unit": 0.0, "formation_energy_with_spin_orbit_eV_per_atom": -0.68, "band_gap_with_spin_orbit_eV": 0.0, "states_at_fermi_level_with_spin_orbit_per_eV_per_atom": 0.44, "dimensions_of_bonding": 3, "is_polar": true, "nearest_neighbours_Å": {"Ir–Si": 2.35, "U–Si": 3.07}, "neighbours": {"U": "12 Si (4 at 3.07, 4 at 3.09 and 4 at 3.36 Å) and 5 Ir (4 at 3.33 and 1 at 3.38 Å)", "Ir": "5 Si (1 at 2.35 and 4 at 2.36 Å) and 5 U (4 at 3.33 and 1 at 3.38 Å)", "Si1": "1 Ir at 2.35 Å, 4 Si at 2.55 Å and 4 U at 3.07 Å", "Si2": "2 Ir at 2.36 Å, 2 Si at 2.55 Å and 4 U (2 at 3.09 and 2 at 3.36 Å) [4 more Si at 2.96 Å]"}, "lowest_mixture_of_other_formulas": [{"formula": "U2Ir3Si5", "space_group": "Ibam", "share_of_atoms": 0.667, "formation_energy_eV_per_atom": -0.859, "structure_is_by_analogy": true}, {"formula": "USi2", "space_group": "P6/mmm", "share_of_atoms": 0.2, "formation_energy_eV_per_atom": -0.427, "structure_is_from": "the Materials Project"}, {"formula": "Si", "share_of_atoms": 0.133}], "energy_above_that_mixture_meV_per_atom": -30}, "measured": ["The measured magnetic order is antiferromagnetic, by magnetisation and heat capacity, on a single crystal, at low temperature (Shigetoh et al., Physical Review B, 2007).", "The measured Néel temperature is 41.7 K, from the specific heat, on a single crystal (Valenta et al., arXiv:1804.08832, 2018).", "The measured direction of the moments is along c, at 2 K, from magnetisation curves, on a single crystal (Valenta et al., arXiv:1804.08832, 2018).", "The measured Sommerfeld coefficient is 31 mJ/K² per mole of formula units, below 4 K, from the specific heat, on a single crystal (Valenta et al., arXiv:1804.08832, 2018).", "A real order can be non-collinear, or repeat over a longer distance than any of the few arrangements that are calculated.", "Measured: Sommerfeld coefficient 6.2 mJ/(K² mol of atoms) (below 4 K, from the specific heat, on a single crystal).", "Measured: saturation moment per atom 0.132 μB (single crystal, in a saturating field, along c, 2 K, magnetisation)."], "notes_on_the_results": {"notes": ["The relaxed crystal is itself among the listed phases, one from the Materials Project, and the Materials Project or the COD lists a sample in its space group.", "In its magnetic order, a distortion strains the crystal by up to 0.3% and shifts atoms by up to 0.02 Å, which is averaged out in the structure that is given."]}, "run_times": {"relaxation_and_ground_state": ["r²SCAN single point, 8 runs: from 10 s (5 atoms, 512 k-points, light settings) to 55 s (5 atoms, 1,125 k-points, spin-polarised) on 4 vCPUs (AMD EPYC), summing to 3.3 min.", "r²SCAN single point, 4 runs (spin-polarised): from 21 s (10 atoms, 256 k-points, light settings) to 2.2 min (10 atoms, 576 k-points) on 16 vCPUs (AMD EPYC), summing to 3.8 min.", "r²SCAN relaxation (5 atoms, 512 k-points, spin-polarised, 6 steps): 74 s on 4 vCPUs (AMD EPYC).", "r²SCAN relaxation (10 atoms, 240 k-points, spin-polarised, 8 steps): 3.8 min on 16 vCPUs (AMD EPYC).", "r²SCAN single point with band energies (10 atoms, 576 k-points, bands at 424 k-points, spin-polarised): 2.9 min on 16 vCPUs (AMD EPYC).", "r²SCAN single point with density of states (10 atoms, 108 k-points, 864-point k-mesh for the density of states, spin-polarised): 53 s on 16 vCPUs (AMD EPYC).", "r²SCAN+SOC single point with density of states (10 atoms, 108 k-points, 864-point k-mesh for the density of states): 3.0 min on 16 vCPUs (AMD EPYC).", "Together these used 4.1 vCPU-hours."]}}